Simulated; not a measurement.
{"formula": "Mn2Ir5GeB2", "space_group": "P4/mbm", "property": "Mössbauer parameters", "of": {"nucleus": "193Ir"}, "method": {"name": "r²SCAN", "program": "dft", "known_error": "These runs use the DFT code's usual PAW data, as the ground state did."}, "notes": ["The hyperfine field rests on the calculated magnetic order, leaves out its orbital and dipolar parts, which can be as large, and isn't given as a value. It has hardly been tested at this nucleus, and may be several times off.", "Spin–orbit coupling is left out, which can move the gradients at and beside Ir. In our tests it moved some heavy elements' by next to nothing, and Bi's in Bi₂Se₃ by over half.", "The gradients are those of the magnetic state, whose order, uneven filling of the orbitals or slight distortion can give a site a gradient or an asymmetry that the structure's symmetry forbids.", "The remaining notes are on the crystal's structure and ground state.", "r²SCAN can give a metal moments that are too large, or that the real one lacks, and can choose the wrong order."], "caution": "Some of these results are doubtful; see the notes after them.", "values": {"sites": {"Ir1": {"isomer_shift_mm_per_s": -0.26, "quadrupole_splitting_mm_per_s": -0.91, "Vzz_1e21_V_per_m2": -5.66, "asymmetry": 0.54, "Vzz_axis": "at right angles to c", "contact_hyperfine_field_T": null}, "Ir2": {"isomer_shift_mm_per_s": -0.73, "quadrupole_splitting_mm_per_s": -0.46, "Vzz_1e21_V_per_m2": -2.92, "asymmetry": 0.38, "Vzz_axis": "at right angles to c", "contact_hyperfine_field_T": null}}, "mean_isomer_shift_mm_per_s": -0.64}, "structure": {"cell": {"a": 9.387, "c": 2.903}, "sites": [["Mn", "4g", 0.1759, 0.6759, 0], ["Ir", "2c", 0, 0.5, 0.5], ["Ir", "8j", 0.0724, 0.2126, 0.5], ["Ge", "2a", 0, 0, 0], ["B", "4g", 0.3745, 0.8745, 0]], "relaxed_in": "r²SCAN", "starting_structure": "a calculated one from the Alexandria database"}, "ground_state": {"method": "r²SCAN", "program": "dft", "energy_above_hull_meV_per_atom": 0, "magnetic_order": "antiferromagnetic"}, "notes_on_the_results": {"notes": ["The parameters are for atoms at rest. Velocities are for the γ ray of 73 keV. The splitting has the sign of eQVzz, for the ground level's tabulated quadrupole moment Q of +751 mb (Stone, IAEA, INDC(NDS)-0833, 2021). A site's number counts its element's sites in the structure's order.", "At Ir1, a coarser mesh of k-points changes the quadrupole splitting by 0.06 mm/s.", "At Ir1 the calculation gives a contact hyperfine field of zero.", "At Ir2 the calculation gives a contact hyperfine field of zero.", "By Löwdin's projections in the DFT code, Ir1's d orbitals hold 7.95 electrons, and dxy + dx²−y² − (dxz + dyz)/2 − dz² is +0.23, with z along the axis of Vzz; Ir2's d orbitals hold 8.06 electrons, and dxy + dx²−y² − (dxz + dyz)/2 − dz² is −0.14, with z along the axis of Vzz. These counts move charge from anions to cations, so they compare only between sites with like neighbours, and to about 0.03 electron. A positive imbalance makes Vzz more positive, but uneven p orbitals, which aren't counted, often outweigh it.", "The isomer shift is against Ir metal, from the density at the nucleus by a straight line that is fitted to the measured shifts of 7 sites. So few sites make the known error itself unsure, and five of them are complex ions, which we calculated in salts of our own choice."]}, "run_times": {"this_property": ["r²SCAN single point with electric field gradients (40 atoms, 192 k-points, spin-polarised): 3.4 min on 16 vCPUs (Intel Xeon).", "r²SCAN single point with electric field gradients on a coarser k-mesh as a check (40 atoms, 175 k-points, spin-polarised): 2.4 min on 16 vCPUs (Intel Xeon).", "r²SCAN single point (40 atoms, 180 k-points, spin-polarised): 4.8 min on 16 vCPUs (Intel Xeon).", "Together these used 2.8 vCPU-hours."]}}